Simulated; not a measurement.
{"formula": "MoCrMnGa", "space_group": "F-43m", "property": "magnetocrystalline anisotropy and orbital moments", "method": {"name": "r²SCAN with spin–orbit coupling, by second variation with a local stand-in for r²SCAN's exchange–correlation kernel in the spins' response", "program": "dft", "known_error": "We haven't tested its orbital moments against measurements."}, "notes": ["Orbital moments are means over a site's atoms, within atomic spheres, in second variation, and positive where parallel to the atom's spin.", "The finest k-mesh has 729 points, with 45 empty bands and a smearing of 0.1 eV.", "The remaining notes are on the crystal's structure and ground state.", "r²SCAN puts the magnetic metals Cr, Fe and Co too low in energy beside many of their compounds, so one that has been made can seem unstable, most of all where that element is among its competing phases.", "r²SCAN can give a metal moments that are too large, or that the real one lacks, and can choose the wrong order."], "structure": {"cell": {"a": 6.136}, "sites": [["Mo", "4a", 0, 0, 0], ["Cr", "4c", 0.25, 0.25, 0.25], ["Mn", "4d", 0.75, 0.75, 0.75], ["Ga", "4b", 0.5, 0.5, 0.5]], "relaxed_in": "r²SCAN", "starting_structure": "a calculated one from the Open Quantum Materials Database"}, "values": {"anisotropy_constant_MJ_per_m3": null, "spin_magnetisation_T": 1.04, "orbital_moments_μB": {"spins along a": {"Mo": -0.007, "Cr": -0.027, "Mn": 0.003}}}, "ground_state": {"method": "r²SCAN", "program": "dft", "energy_above_hull_meV_per_atom": 176, "magnetic_order": "ferrimagnetic"}, "notes_on_the_results": {"notes": ["Spin–orbit coupling is added to the collinear state by second variation. In r²SCAN the spin moments within atomic spheres are Mo −1.12, Cr 2.85, Mn 3.47, Ga −0.06 μB.", "The crystal and its order are cubic, so to second order in the coupling no direction is favoured. The fourth-order constant that is left isn't calculated. In a metal it is usually some hundredths of a MJ/m³, but can be much more where an atom has a large orbital moment."]}, "run_times": {"this_property": ["r²SCAN single point with force-theorem magnetic anisotropy (4 atoms, 9×9×9 k-mesh, spin-polarised): 61 s on 4 vCPUs (Intel Xeon)."]}}